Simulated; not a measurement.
{"formula": "AcCoSbO6", "space_group": "C2", "property": "band gap", "method": {"name": "HSE06, without phonons or spin–orbit coupling, but for the values that name the coupling", "program": "dft", "known_error": "In our tests on 44 magnetic insulators of 3d metals, HSE06 missed the measured gap, mostly an edge of absorption, by 0.7 eV on average, and was usually too wide."}, "notes": ["Whether the gap is direct is judged in the zone of the magnetic cell, which is twice as large as the crystal's primitive cell and folds its bands.", "Excitations within a partly filled d shell can absorb light far below this gap.", "That is with the moments along c, and is only an estimate, since a magnet's band edges may be other states in the two methods.", "The remaining notes are on the crystal's structure and ground state.", "The crystal's structure is within 0.1 Å of space group P312.", "r²SCAN+U can choose the wrong magnetic order, or give one to a crystal that really has none.", "With a U, an order of the d orbitals can distort a crystal far more than it really does."], "caution": "The crystal's structure or ground state is in some doubt; see the notes after the results.", "values": {"band_gap_eV": 3.13, "gap_type": "direct", "least_direct_gap_eV": 3.13, "band_gap_with_spin_orbit_eV": 3.12, "sizes_of_the_largest_moments_within_atomic_spheres_μB": {"Co": 0.97}}, "structure": {"cell": {"a": 5.125, "b": 8.825, "c": 5.413, "beta": 90.52}, "sites": [["Co", "2a", 0, 0, 0], ["Ac", "2b", 0, 0.6685, 0.5], ["Sb", "2a", 0, 0.3368, 0], ["O", "4c", 0.118, 0.1628, 0.2017], ["O", "4c", 0.1792, 0.8652, 0.201], ["O", "4c", 0.1996, 0.4828, 0.2036]], "relaxed_in": "r²SCAN+U (U = 2.3 eV on Co)", "starting_structure": "a calculated one from the Alexandria database"}, "ground_state": {"method": "r²SCAN+U", "program": "dft", "energy_above_hull_meV_per_atom": 31, "band_gap_eV": 1.92, "band_gap_with_spin_orbit_eV": 1.91, "magnetic_order": "antiferromagnetic"}, "notes_on_the_results": {"notes": ["The gap with spin–orbit coupling is HSE06's, less the 0.01 eV that the coupling takes from the gap in r²SCAN+U on this structure.", "The remaining notes are on the crystal's structure and ground state.", "The crystal's relaxation began in space group P312 with 9 atoms in the primitive cell, and didn't keep that symmetry."]}, "run_times": {"this_property": ["HSE06 single point with band energies (18 atoms, 36 k-points, bands at 6 k-points, spin-polarised): 1.9 min on 32 vCPUs (Intel Xeon)."]}}